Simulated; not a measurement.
{"series": "added H (1/12 for each (1×1) cell), on bare close-packed faces of the class: metal", "what_changes": "the material, and with it the slab's cell and thickness", "about": "These values are gathered from the members' own records, and the series may have further members that aren't given here. A pair of members is compared in the methods that have both. The methods disagree on it if two put it in opposite orders, each by more than any stated margin, and it's otherwise too close to tell if one is within that margin. Signs are counted likewise. A percentage is null where the mean size is within the margin. Agreement between methods doesn't show that they're right.", "quantities": [{"quantity": "the mean energy of 1/2 H₂(g) → H(surface), in eV"}, {"quantity": "the change of the work function, in eV", "methods_and_checks": [{"for": ["bare Ag(111), at 1.2 per nm²", "bare Al(111), at 1.2 per nm²", "bare Cu(111), at 1.5 per nm²", "bare Ir(111), at 1.3 per nm²", "bare Pd(111), at 1.3 per nm²", "bare Pt(111), at 1.2 per nm²", "bare Rh(111), at 1.3 per nm²", "bare Ru(0001), at 1.3 per nm²"], "about": "r²SCAN+rVV10, on the lowest structures that a search on learned potentials and DFT's relaxations found. A mean or a change counts from the starting surface. RPBE and rev-vdW-DF2 are single points on the r²SCAN+rVV10 structures and lattice, and of those only rev-vdW-DF2 has dispersion. The cell keeps the untreated lattice, so a modified layer can be strained. Energies have no zero-point, thermal or spin–orbit terms, and none is a barrier. Against measurements, r²SCAN+rVV10 overbound atoms on metals by a mean 12% of their bonds (28% for halogens), where RPBE erred by 5%, and its shifts of levels were off by 38%. Both missed our marks."}, {"for": ["bare Co(0001), at 1.6 per nm²", "bare Ni(111), at 1.6 per nm²"], "about": "r²SCAN+rVV10, on the lowest structures that a search on learned potentials and DFT's relaxations found. A mean or a change counts from the starting surface. The cell keeps the untreated lattice, so a modified layer can be strained. Energies have no zero-point, thermal or spin–orbit terms, and none is a barrier. Against measurements, r²SCAN+rVV10 overbound atoms on metals by a mean 12% of their bonds (28% for halogens), where RPBE erred by 5%, and its shifts of levels were off by 38%. Both missed our marks."}], "members": [{"member": "bare Ag(111), at 1.2 per nm²", "r²SCAN+rVV10": 0.03, "RPBE": 0.03, "rev-vdW-DF2": 0.02}, {"member": "bare Al(111), at 1.2 per nm²", "r²SCAN+rVV10": -0.04, "RPBE": -0.04, "rev-vdW-DF2": -0.03}, {"member": "bare Co(0001), at 1.6 per nm²", "note": "Its own record lists a doubt.", "r²SCAN+rVV10": -0.02, "RPBE": -0.01, "rev-vdW-DF2": -0.01}, {"member": "bare Cu(111), at 1.5 per nm²", "r²SCAN+rVV10": -0.03, "RPBE": -0.02, "rev-vdW-DF2": -0.02}, {"member": "bare Ir(111), at 1.3 per nm²", "r²SCAN+rVV10": -0.03, "RPBE": -0.02, "rev-vdW-DF2": -0.03}, {"member": "bare Ni(111), at 1.6 per nm²", "r²SCAN+rVV10": 0.02, "RPBE": 0.01, "rev-vdW-DF2": 0.01}, {"member": "bare Pd(111), at 1.3 per nm²", "note": "Its own record lists a doubt.", "r²SCAN+rVV10": 0.04, "RPBE": 0.03, "rev-vdW-DF2": 0.02}, {"member": "bare Pt(111), at 1.2 per nm²", "note": "Its own record lists a doubt.", "r²SCAN+rVV10": -0.06, "RPBE": -0.05, "rev-vdW-DF2": -0.07}, {"member": "bare Rh(111), at 1.3 per nm²", "note": "Its own record lists a doubt.", "r²SCAN+rVV10": 0.03, "RPBE": 0.02, "rev-vdW-DF2": 0.02}, {"member": "bare Ru(0001), at 1.3 per nm²", "r²SCAN+rVV10": 0.02, "RPBE": 0.02, "rev-vdW-DF2": 0.02}], "agreement": {"margin": 0.03, "RPBE against r²SCAN+rVV10": {"on_each_member's_sign": {"agree": 2, "disagree": 0, "too_close_to_tell": 8}, "on_each_pair's_order": {"agree": 21, "disagree": 0, "too_close_to_tell": 24}, "mean_difference": 0.001, "mean_absolute_difference_as_percent_of_the_mean_size": 21.9, "mean_absolute_difference_in_changes_between_members_as_percent_of_their_mean_size": 23.9}, "rev-vdW-DF2 against r²SCAN+rVV10": {"on_each_member's_sign": {"agree": 1, "disagree": 0, "too_close_to_tell": 9}, "on_each_pair's_order": {"agree": 20, "disagree": 0, "too_close_to_tell": 25}, "mean_difference": -0.003, "mean_absolute_difference_as_percent_of_the_mean_size": 28.1, "mean_absolute_difference_in_changes_between_members_as_percent_of_their_mean_size": 29.3}}}]}